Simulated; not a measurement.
{"formula": "ZnCr2Se4", "space_group": "Fd-3m", "property": "each d shell's own U and V, and the gap and moments with them", "method": {"name": "linear response for U and V, starting from the crystal as relaxed in r²SCAN", "program": "dft", "settings": {"element": "Cr"}, "run_in": "PBEsol+U+V", "as_run": ["The DFT code calculated U and V by linear response in PBEsol, in the ground state's magnetic order and with no atom moved, and repeated that until they were self-consistent."], "by_quantity": ["band gap, spin moment of Cr: PBEsol with its own U and V"], "in_general": "U, the repulsion within a d shell, and V, that with the ligands' p shells, come from their occupations' response to shifted levels, self-consistently in PBEsol, on the ground state's structure and magnetic order. A U belongs to its functional and orbitals, here the 2+ ions'. Gaps missed measured ones by 0.7 eV on average. A 3d oxide's valence top can be falsely O p, as in LiCoO₂. The DFT code calculates the states, their responses and each U and V. Our own scripts take means, gaps and orbitals' shares from its outputs, and the middle of any V that it gives only as a range.", "caveats": ["U and V are calculated, but the orbitals on which they act were chosen here partly for giving gaps nearer to some measured ones, perhaps including this crystal's."]}, "notes": ["The DFT code calculated U and V by linear response in PBEsol, in the ground state's magnetic order and with no atom moved, and repeated that until they were self-consistent."], "structure": {"origin_choice": 2, "cell": {"a": 10.536}, "sites": [["Zn", "8a", 0.125, 0.125, 0.125], ["Cr", "16d", 0.5, 0.5, 0.5], ["Se", "32e", 0.2594, 0.2594, 0.2594]], "relaxed_in": "r²SCAN", "starting_structure": "a calculated one from the Materials Project"}, "values": {"mean_U_by_linear_response_in_eV": 6.65, "mean_V_to_the_ligands_by_linear_response_in_eV": 0.44, "band_gap_by_PBEsol+U+V_in_eV": 0.16, "largest_moment_of_an_atom_by_PBEsol+U+V_in_μB": 3.28, "d_share_of_the_valence-band_top_by_PBEsol+U+V_in_%": 0}, "notes_on_the_results": {"notes": ["U: Cr 6.65 eV. V: Cr–Se 0.44 eV at 2.54 Å.", "Raising the d levels of one Cr atom drives electrons out of its shell at 0.383 per eV with the potential held, and at 0.112 once the other electrons have responded. U is roughly the difference of those two rates' reciprocals.", "Occupations of the natural d orbitals, out of 1: Cr, 4.37 electrons, majority 0.98 × 3, 0.53 × 2 and minority 0.15 × 2, 0.02 × 3.", "Band gap: U and V give 0.16 eV, the same U alone gives none, and plain PBEsol gives none.", "Moments within atomic spheres, with U and V, with the same U alone and with neither, in turn: Cr 3.28, 3.37 and 2.81 μB.", "Within 0.3 eV of the k-mesh's band edges, the valence band is 97% Se p, and the conduction band 56% Cr d, 28% Se p and 16% other orbitals. Here d is counted on the 2+ ions' orbitals, and the other orbitals are all the rest, such as s bands and the other cations' empty shells.", "The valence band's top has the majority spin, by 0.19 eV, and the conduction band's bottom has the majority spin, by 0.93 eV."]}, "run_times": {"this_calculation": ["PBEsol+U+V self-consistent Hubbard parameters by DFPT with ground states and bands (14 atoms, 2×2×2 k-mesh, 4-point q-mesh, spin-polarised): 2.8 min on 16 vCPUs (Intel Xeon)."]}}